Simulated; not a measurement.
{"formula": "ScNiPt2", "space_group": "I4/mmm", "property": "electric field gradients and quadrupole couplings", "method": {"name": "r²SCAN", "program": "our DFT code", "known_error": "These runs use our DFT code's usual PAW data, as the ground state did."}, "notes": ["The gradients are for atoms at rest. Vzz is the tensor's principal value of largest size. A coupling is the size of eQVzz/h, for the isotope's tabulated quadrupole moment Q (Stone, IAEA, INDC(NDS)-0833, 2021).", "Spin–orbit coupling is left out, which can move the gradients at and beside Pt. In our tests it moved some heavy elements' by next to nothing, and Bi's in Bi₂Se₃ by over half.", "We haven't compared a gradient at Pt with measurement, so the known error doesn't cover it.", "The gradients are those of the magnetic state, whose order, uneven filling of the orbitals or slight distortion can give a site a gradient or an asymmetry that the structure's symmetry forbids. Where it makes a site's atoms differ, the largest is given. An NQR line leaves out the hyperfine field of that order, which would split it.", "The remaining notes are on the crystal's structure and ground state.", "r²SCAN can give a metal moments that are too large, or that the real one lacks, and can choose the wrong order."], "caution": "Some of these results are doubtful; see the notes after them.", "structure": {"cell": {"a": 3.963, "c": 7.658}, "sites": [["Sc", "2a", 0, 0, 0], ["Ni", "2b", 0, 0, 0.5], ["Pt", "4d", 0, 0.5, 0.25]], "relaxed_in": "r²SCAN", "starting_structure": "a calculated one from the Alexandria database"}, "values": {"sites": {"Sc": {"Vzz_1e21_V_per_m2": -2.17, "asymmetry": 0.06, "isotope": "45Sc", "quadrupole_coupling_size_MHz": 11.5, "highest_NQR_line_MHz": 2.47}, "Ni": {"Vzz_1e21_V_per_m2": -9.45, "asymmetry": 0.67, "isotope": "61Ni", "quadrupole_coupling_size_MHz": 37.0, "highest_NQR_line_MHz": 19.9}, "Pt": {"Vzz_1e21_V_per_m2": 21.5, "asymmetry": 0.09, "Vzz_axis": "along c"}}}, "ground_state": {"method": "r²SCAN", "program": "our DFT code", "energy_above_hull_meV_per_atom": 108, "magnetic_order": "ferromagnetic", "kind_of_order_is_decided_in_this_method": false}, "notes_on_the_results": {"notes": ["The gradient at Pt is what is left of large parts that cancel.", "The gradient at Ni is less sure than the known error says. In our repeats of gradients over 0.3 × 10²¹ V/m² that passed our other checks, our DFT code's and VASP's sizes differed by over a quarter at 17 of 48 sites of Ni, against 4% of the sites of most other elements.", "At Sc and Ni, a coarser mesh of k-points may change the gradient by up to a quarter, or by 0.04 × 10²¹ V/m² where it is small.", "The remaining notes are on the crystal's structure and ground state.", "The crystal lies 108 meV per atom above another structure of this formula, one from OQMD in space group P4/mmm.", "The magnetic order is undecided, since the lowest states are too close to rank with confidence."]}, "run_times": {"this_property": ["Our DFT code, r²SCAN single point with electric field gradients (8 atoms, 3,456 k-points, spin-polarised): 4.5 min on 16 vCPUs (Intel Xeon).", "Our DFT code, r²SCAN single point with electric field gradients on a coarser k-mesh as a check (8 atoms, 1,536 k-points, spin-polarised): 86 s on 16 vCPUs (Intel Xeon).", "Together these used 95 vCPU-minutes."]}}